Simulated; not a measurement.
{"formula": "AgGe2O2(AsO4)", "space_group": "C2/c", "property": "elastic stiffness", "method": {"name": "r²SCAN, from the stresses under strains of about 1% with the atoms relaxed, at 0 K", "program": "dft", "known_error": "In our tests of r²SCAN on semiconductors and insulators without moments, the bulk modulus was typically 6% from the measured one (167 crystals), and the shear modulus 4%, mostly too high (57)."}, "notes": ["The constants are the independent ones, in Voigt's notation, with x along a and y in the plane of a and b.", "The first three moduli are a polycrystal's, as Hill's means of Reuss's and Voigt's bounds, and they give the sound speeds and the Debye temperature. The hydrostatic bulk modulus is a single crystal's, in the limit of zero pressure. The minimum conductivity is Cahill's estimate of what vibrations alone would carry in the same solid fully disordered, at high temperature, and isn't the crystal's.", "An elastically stable crystal can still have unstable vibrations.", "The remaining notes are on the crystal's structure and ground state.", "r²SCAN puts Cu's and Ag's filled d levels too high, so such a compound's gap is typically 0.8 to 1.5 eV too narrow, and can close."], "values": {"bulk_modulus_GPa": 65.8, "shear_modulus_GPa": 27.9, "young_modulus_GPa": 73.3, "poisson_ratio": 0.31, "elastically_stable": true, "elastic_constants_GPa": {"C11": 95.5, "C12": 53.7, "C13": 46.3, "C22": 87.9, "C23": 56.8, "C33": 157, "C44": 19.2, "C55": 37.4, "C66": 37.5, "C15": 26.3, "C25": 9.3, "C35": 22.7, "C46": 2.9}, "density_g_per_cm3": 5.27, "hydrostatic_bulk_modulus_GPa": 59.0, "bulk_modulus_bounds_GPa": [59.0, 72.6], "shear_modulus_bounds_GPa": [24.7, 31.0], "universal_anisotropy_index": 1.5, "bulk_over_shear_modulus": 2.36, "young_moduli_along_x_y_z_GPa": [51.0, 48.6, 112], "linear_compressibilities_along_x_y_z_per_TPa": [8.66, 4.87, 3.42], "longitudinal_sound_speed_km_per_s": 4.42, "transverse_sound_speed_km_per_s": 2.3, "mean_sound_speed_km_per_s": 2.57, "debye_temperature_K": 323, "minimum_lattice_thermal_conductivity_W_per_m_K": 0.89}, "structure": {"cell": {"a": 10.476, "b": 9.503, "c": 5.582, "beta": 105.83}, "sites": [["Ag", "4e", 0, 0.0803, 0.25], ["Ge", "8f", 0.2265, 0.3995, 0.2216], ["As", "4e", 0, 0.717, 0.25], ["O", "8f", 0.1029, 0.1488, 0.6637], ["O", "8f", 0.1232, 0.2603, 0.103], ["O", "8f", 0.1986, 0.4625, 0.5013]], "relaxed_in": "r²SCAN", "starting_structure": "a calculated one from the Alexandria database"}, "ground_state": {"method": "r²SCAN", "program": "dft", "energy_above_hull_meV_per_atom": 129, "magnetic_order": "none"}, "run_times": {"this_property": ["r²SCAN relaxation in a fixed cell for the elastic constants, 9 runs (20 atoms, 75 k-points): from 9 s (3 steps) to 2.3 min (16 steps) on 16 vCPUs, summing to 6.7 min."]}}